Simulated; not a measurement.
{"formula": "Sr3Al3Ge2SbO14", "space_group": "P321", "property": "infrared spectrum", "method": {"name": "r²SCAN, from the harmonic vibrations at Γ and the Born charges", "program": "dft", "known_error": "In our tests of r²SCAN on 200 measured infrared and Raman lines of 41 crystals, half of the frequencies were within 1.6% and nine in ten within 7%, soft ones worst, but no intensity was compared with a measurement."}, "notes": ["By symmetry, the optical modes are 10A1, seen in Raman spectra alone; 12A2, seen in infrared spectra alone; and 22E, seen in both Raman and infrared spectra.", "Only a few kinds of bond are examined in naming a mode's motion, so it may also stretch others.", "The lines are at their harmonic, transverse frequencies. Stability away from Γ wasn't calculated. Intensities are areas, averaged over directions and for a mole of the formula as it's written. A relative one has the largest as 100, and is null where symmetry forbids the line. Brackets give the direction of the field that is absorbed. Only the main shares of the kinetic energy are given.", "The values leave out spin–orbit coupling.", "The remaining notes are on the crystal's structure and ground state.", "The gap in r²SCAN is typically 20 to 30% too narrow, by our tests."], "caution": "Some of these results are doubtful; see the notes after them.", "structure": {"cell": {"a": 8.311, "c": 5.051}, "sites": [["Sr", "3e", 0.4259, 0, 0], ["Al", "3f", 0.7512, 0, 0.5], ["Ge", "2d", "1/3", "2/3", 0.4771], ["Sb", "1a", 0, 0, 0], ["O", "2d", "1/3", "2/3", 0.8167], ["O", "6g", 0.0968, 0.2195, 0.7633], ["O", "6g", 0.1586, 0.6998, 0.334]], "relaxed_in": "r²SCAN", "starting_structure": "a calculated one from the Materials Cloud three-dimensional crystals database, as copied in the data set Massive Atomic Diversity"}, "values": {"infrared_active_lines": 34, "strongest_line_cm-1": 708, "its_intensity_km_per_mol": 2243, "total_intensity_km_per_mol": 13922, "highest_polar_longitudinal_frequency_cm-1": 886, "lines": [{"frequency_cm-1": 62, "symmetry": "A2 (∥ c)", "relative_intensity": 6, "raman_active": false, "kinetic_energy": "O 70%, Sr 23%"}, {"frequency_cm-1": 109, "symmetry": "E (⊥ c)", "relative_intensity": 2, "raman_active": true, "kinetic_energy": "Sr 74%"}, {"frequency_cm-1": 111, "symmetry": "A2 (∥ c)", "relative_intensity": 4, "raman_active": false, "kinetic_energy": "O 44%, Sb 29%, Sr 15%"}, {"frequency_cm-1": 123, "symmetry": "E (⊥ c)", "relative_intensity": 3, "raman_active": true, "kinetic_energy": "Sr 92%"}, {"frequency_cm-1": 130, "symmetry": "A1", "relative_intensity": null, "raman_active": true, "kinetic_energy": "Sr 90%"}, {"frequency_cm-1": 132, "symmetry": "E (⊥ c)", "relative_intensity": 3, "raman_active": true, "kinetic_energy": "O 34%, Ge 22%, Al 19%"}, {"frequency_cm-1": 135, "symmetry": "E (⊥ c)", "relative_intensity": 12, "raman_active": true, "kinetic_energy": "Ge 34%, Sr 31%, O 28%"}, {"frequency_cm-1": 158, "symmetry": "A2 (∥ c)", "relative_intensity": 1, "raman_active": false, "kinetic_energy": "Sr 88%"}, {"frequency_cm-1": 169, "symmetry": "E (⊥ c)", "relative_intensity": 7, "raman_active": true, "kinetic_energy": "O 46%, Sb 23%, Sr 20%"}, {"frequency_cm-1": 170, "symmetry": "A1", "relative_intensity": null, "raman_active": true, "kinetic_energy": "Ge 63%, O 30%"}, {"frequency_cm-1": 191, "symmetry": "E (⊥ c)", "relative_intensity": 6, "raman_active": true, "kinetic_energy": "O 51%, Sr 21%, Ge 18%"}, {"frequency_cm-1": 198, "symmetry": "A2 (∥ c)", "relative_intensity": 0, "raman_active": false, "kinetic_energy": "O 50%, Sr 30%"}, {"frequency_cm-1": 213, "symmetry": "E (⊥ c)", "relative_intensity": 7, "raman_active": true, "kinetic_energy": "O 75%"}, {"frequency_cm-1": 231, "symmetry": "A1", "relative_intensity": null, "raman_active": true, "kinetic_energy": "O 86%"}, {"frequency_cm-1": 235, "symmetry": "A2 (∥ c)", "relative_intensity": 13, "raman_active": false, "kinetic_energy": "O 48%, Ge 26%"}, {"frequency_cm-1": 271, "symmetry": "A1", "relative_intensity": null, "raman_active": true, "kinetic_energy": "O 86%"}, {"frequency_cm-1": 277, "symmetry": "E (⊥ c)", "relative_intensity": 20, "raman_active": true, "kinetic_energy": "O 91%"}, {"frequency_cm-1": 302, "symmetry": "E (⊥ c)", "relative_intensity": 44, "raman_active": true, "kinetic_energy": "O 72%"}, {"frequency_cm-1": 314, "symmetry": "E (⊥ c)", "relative_intensity": 2, "raman_active": true, "kinetic_energy": "O 76%, Al 16%"}, {"frequency_cm-1": 329, "symmetry": "A2 (∥ c)", "relative_intensity": 0, "raman_active": false, "kinetic_energy": "Al 50%, O 45%"}, {"frequency_cm-1": 345, "symmetry": "E (⊥ c)", "relative_intensity": 0, "raman_active": true, "kinetic_energy": "O 62%, Al 30%"}, {"frequency_cm-1": 349, "symmetry": "E (⊥ c)", "relative_intensity": 13, "raman_active": true, "kinetic_energy": "O 74%"}, {"frequency_cm-1": 358, "symmetry": "E (⊥ c)", "relative_intensity": 33, "raman_active": true, "kinetic_energy": "O 55%, Al 20%, Ge 19%"}, {"frequency_cm-1": 368, "symmetry": "A2 (∥ c)", "relative_intensity": 24, "raman_active": false, "kinetic_energy": "O 43%, Sb 31%, Al 20%"}, {"frequency_cm-1": 392, "symmetry": "E (⊥ c)", "relative_intensity": 13, "raman_active": true, "kinetic_energy": "O 88%"}, {"frequency_cm-1": 425, "symmetry": "A1", "relative_intensity": null, "raman_active": true, "kinetic_energy": "O 63%, Al 30%"}, {"frequency_cm-1": 478, "symmetry": "E (⊥ c)", "relative_intensity": 8, "raman_active": true, "kinetic_energy": "O 89%"}, {"frequency_cm-1": 531, "symmetry": "E (⊥ c)", "relative_intensity": 14, "raman_active": true, "kinetic_energy": "O 70%, Al 21%"}, {"frequency_cm-1": 550, "symmetry": "A1", "relative_intensity": null, "raman_active": true, "kinetic_energy": "O 71%, Al 20%"}, {"frequency_cm-1": 555, "symmetry": "A1", "relative_intensity": null, "raman_active": true, "kinetic_energy": "O 94%"}, {"frequency_cm-1": 559, "symmetry": "A2 (∥ c)", "relative_intensity": 23, "raman_active": false, "kinetic_energy": "O 69%, Al 24%"}, {"frequency_cm-1": 567, "symmetry": "E (⊥ c)", "relative_intensity": 2, "raman_active": true, "kinetic_energy": "O 60%, Al 32%"}, {"frequency_cm-1": 598, "symmetry": "A2 (∥ c)", "relative_intensity": 14, "raman_active": false, "kinetic_energy": "O 67%, Al 22%"}, {"frequency_cm-1": 610, "symmetry": "E (⊥ c)", "relative_intensity": 27, "raman_active": true, "kinetic_energy": "O 63%, Al 23%"}, {"frequency_cm-1": 708, "symmetry": "E (⊥ c)", "relative_intensity": 100, "raman_active": true, "kinetic_energy": "O 79%, Al 20%", "motion": "stretches Al–O"}, {"frequency_cm-1": 754, "symmetry": "A2 (∥ c)", "relative_intensity": 83, "raman_active": false, "kinetic_energy": "O 62%, Al 38%", "motion": "stretches Al–O"}, {"frequency_cm-1": 776, "symmetry": "E (⊥ c)", "relative_intensity": 63, "raman_active": true, "kinetic_energy": "O 78%, Al 17%", "motion": "stretches Al–O and Ge–O"}, {"frequency_cm-1": 781, "symmetry": "A1", "relative_intensity": null, "raman_active": true, "kinetic_energy": "O 93%"}, {"frequency_cm-1": 791, "symmetry": "A2 (∥ c)", "relative_intensity": 39, "raman_active": false, "kinetic_energy": "O 84%, Ge 16%", "motion": "stretches Ge–O"}, {"frequency_cm-1": 795, "symmetry": "E (⊥ c)", "relative_intensity": 15, "raman_active": true, "kinetic_energy": "O 76%, Al 21%", "motion": "stretches Al–O"}, {"frequency_cm-1": 798, "symmetry": "A1", "relative_intensity": null, "raman_active": true, "kinetic_energy": "O 85%", "motion": "stretches Ge–O"}, {"frequency_cm-1": 827, "symmetry": "E (⊥ c)", "relative_intensity": 19, "raman_active": true, "kinetic_energy": "O 89%", "motion": "stretches Ge–O and Al–O"}, {"frequency_cm-1": 875, "symmetry": "A2 (∥ c)", "relative_intensity": 0, "raman_active": false, "kinetic_energy": "O 88%", "motion": "stretches Al–O and Ge–O"}, {"frequency_cm-1": 879, "symmetry": "A1", "relative_intensity": null, "raman_active": true, "kinetic_energy": "O 88%", "motion": "stretches Al–O and Ge–O"}]}, "ground_state": {"method": "r²SCAN", "program": "dft", "energy_above_hull_meV_per_atom": 0, "magnetic_order": "none"}, "notes_on_the_results": {"notes": ["The second strongest line, at 754 cm⁻¹, is 83% as strong as the strongest, so a small error could make them change places.", "The Born charges, as means over directions and each element's atoms, are 2.49 for Sr, 2.81 for Al, 3.04 for Ge, 4.34 for Sb and −1.88 for O. A line's dipole needn't follow from the mean Born charges, since their principal values run from −2.51 to −1.44 for O."]}, "run_times": {"this_property": ["r²SCAN DFPT Γ-point phonons, permittivity and Born charges with their ground state (23 atoms, 36 k-points, further k-points of its own for the field's response): 71 s on 16 vCPUs (AMD EPYC)."]}}